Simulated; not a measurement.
{"formula": "LaYZn2Ge2", "space_group": "P6_3/mmc", "property": "orbital make-up of the electronic states", "method": {"name": "r²SCAN, with Löwdin's projections of the states", "program": "our DFT code", "known_error": "In our tests on 61 crystals, our DFT code and VASP agreed within 0.05 eV on a centre and 1 point on a share nine times in ten, but another choice of orbitals often changes a share by 10 to 60% of itself, and typically moves a centre by 0.1 eV, or by 0.3 for an early metal's d and 0.7 for a metal's p."}, "notes": ["Our DFT code projects the states on free atoms' orbitals, made orthogonal by Löwdin's method, and our own script averages over energy, so counts and shares are approximate.", "A shell's centre is the mean energy of the middle 80% of its filled states, over all its element's atoms, and its marks are the means around their 10% and 90% points. Its count includes its share of the bonds, so a formally empty shell has one too.", "In our tests against measurement (in arXiv:1505.05245 and arXiv:2007.11150), r²SCAN put the d states of Zn and Cd 1.6 to 3.2 eV too high.", "Energies are from the Fermi level, and states are counted down to −12 eV, or −17 for La 5d, Y 4d, Zn 3d, Ge 4s and Ge 4p. A shell may have gaps between its marks, so its centre is a mean and needn't be a level. Weight in a distant band can pull a mark far out, and the centre too.", "Densities of states are of both spins, and are converged to about 5%, except beside narrow peaks and in dips. Those at the Fermi level are averaged over about 0.1 eV, so beside a steep edge they take in its tail.", "The rest of the states lies in shells that aren't named, such as most elements' outer s, or in no orbital, as between the atoms. Most metals' empty p shells aren't projected on, so their neighbours' counts and shares take in part of that weight.", "The d shells of La and Y are wide enough to take in part of the neighbours' states, so their weight in the filled states and at the Fermi level can be too high.", "The f shell of La is empty in the free atom, so its count is mixed in from other states, and its weight in the filled states and at the Fermi level depends much on the projection."], "caution": "The crystal's structure or ground state is in some doubt; see the notes after the results.", "values": {"filled_shells": {"La 5d": {"electrons_per_atom": 2.5, "centre_eV": -1.97, "lower_mark_eV": -7.1, "upper_mark_eV": -0.3}, "La 4f": {"electrons_per_atom": 0.1, "centre_eV": -1.84, "lower_mark_eV": -5.9, "upper_mark_eV": -0.3}, "Y 4d": {"electrons_per_atom": 2.1, "centre_eV": -2.56, "lower_mark_eV": -7.9, "upper_mark_eV": -0.3}, "Zn 3d": {"electrons_per_atom": 9.9, "centre_eV": -7.68, "lower_mark_eV": -7.9, "upper_mark_eV": -7.4}, "Ge 4s": {"electrons_per_atom": 1.5, "centre_eV": -8.97, "lower_mark_eV": -10.0, "upper_mark_eV": -4.9}, "Ge 4p": {"electrons_per_atom": 3.6, "centre_eV": -2.64, "lower_mark_eV": -5.7, "upper_mark_eV": -1.2}}, "states_at_the_fermi_level_per_eV_per_atom": 0.42, "mean_states_per_eV_per_atom_in_ranges_from_the_fermi_level": {"−1.5 to 0 eV": 0.43, "−0.3 to 0 eV": 0.32, "0 to 0.3 eV": 0.42, "0 to 1.5 eV": 0.39}, "shares_at_the_fermi_level_percent": {"Y 4d": 46, "La 5d": 28, "Ge 4p": 10, "La 4f": 2, "Zn 3d": 1, "Ge 4s": 1, "the rest": 13}, "states_at_the_fermi_level_per_eV_per_atom_of_its_element": {"La 5d": 0.7, "La 4f": 0.06, "Y 4d": 1.14, "Zn 3d": 0.012, "Ge 4s": 0.01, "Ge 4p": 0.12}}, "structure": {"cell": {"a": 4.233, "c": 16.752}, "sites": [["La", "2b", 0, 0, 0.25], ["Y", "2a", 0, 0, 0], ["Zn", "4f", "1/3", "2/3", 0.132], ["Ge", "4f", "1/3", "2/3", 0.6112]], "relaxed_in": "r²SCAN", "starting_structure": "a calculated one from the Open Quantum Materials Database"}, "ground_state": {"method": "r²SCAN", "program": "our DFT code", "energy_above_hull_meV_per_atom": 33, "magnetic_order": "none"}, "notes_on_the_results": {"notes": ["Within 1.5 eV of the Fermi level the density of states, per eV and atom and averaged over about 0.1 eV, is highest (1.17) at the lower end of that range. Within 1.5 eV of the Fermi level it is lowest (0.19) at +1.05 eV.", "The remaining notes are on the crystal's structure and ground state.", "The crystal lies 33 meV per atom above another structure of this formula, one from OQMD in space group P6_3/mmc too but with its atoms arranged differently."]}, "run_times": {"this_property": ["Our DFT code, r²SCAN single point with density of states (12 atoms, 300 k-points, 1,296-point k-mesh for the density of states): 16 s on 16 vCPUs (AMD EPYC)."]}}